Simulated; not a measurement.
{"formula": "Pd(PO4)(OH)", "space_group": "P-1", "property": "refractive index and optical absorption", "method": {"name": "r²SCAN by independent particles, moved to HSE06's gap, without excitons, local fields, phonons or spin–orbit coupling", "program": "dft", "known_error": "In our tests on 54 crystals with direct gaps over 1.2 eV, it missed the refractive index measured below the gap by 3% on average, while Abbe numbers were about a quarter too high, and absorption near the edge was often only half the measured."}, "notes": ["The onsets share the error of HSE06's gap. We have no test on such crystals, and in our tests on nine compounds of Pd, Pt or Ir without moments, none an oxide, fluoride or chloride, HSE06 missed the measured gap by 0.3 eV on average, either way.", "Coordinates of k are in the reciprocal axes of the conventional cell.", "The remaining notes are on the crystal's structure and ground state.", "In our tests on compounds of Rh, Ir, Pd, Pt or Au with oxygen or a halogen, the gap in r²SCAN was typically 30 to 50% narrower than HSE06's, which may itself be too wide."], "values": {"refractive_index_at_long_wavelengths": 2.35, "electronic_permittivity": 5.53, "refractive_index_at_589_nm": 2.58, "refractive_index_at_589_nm_by_polarisation": {"at 15° from b": 2.51, "at 16° from a": 2.57, "at 17° from c": 2.66}, "birefringence_at_long_wavelengths": 0.101, "birefringence_at_589_nm": 0.145, "abbe_number": null, "onset_of_direct_absorption_at_1_per_μm_eV": 2.65, "onset_above_band_gap_eV": 0.22, "onset_of_direct_absorption_at_10_per_μm_eV": 3.05, "direct_absorption_at_589_nm_per_μm": 0, "efficiency_of_an_ideal_solar_cell_0.5_μm_thick_by_direct_absorption_percent": 9.5}, "structure": {"cell": {"a": 5.123, "b": 5.215, "c": 7.181, "alpha": 108.61, "beta": 107.2, "gamma": 99.17}, "sites": [["Pd", "1a", 0, 0, 0], ["Pd", "1h", 0.5, 0.5, 0.5], ["H", "2i", 0.0187, 0.6468, 0.6881], ["P", "2i", 0.4295, 0.0878, 0.7543], ["O", "2i", 0.1329, 0.3607, 0.2521], ["O", "2i", 0.2448, 0.8219, 0.1566], ["O", "2i", 0.3071, 0.7603, 0.6403], ["O", "2i", 0.3115, 0.1778, 0.9311], ["O", "2i", 0.324, 0.2261, 0.5975]], "relaxed_in": "r²SCAN", "starting_structure": "a guess, made by putting other elements into another crystal's structure, and relaxing or resizing it with learned potentials"}, "ground_state": {"method": "r²SCAN", "program": "dft", "energy_above_hull_meV_per_atom": 0, "magnetic_order": "none"}, "notes_on_the_results": {"notes": ["Every transition is moved up by 1.20 eV, which makes the least direct gap 2.43 eV, as in HSE06. That is also its band gap.", "The transition across r²SCAN's least direct gap, at the zone-boundary point k = (0.5, 0, −0.5), is forbidden or nearly so: its Kane energy 2|p|²/m is under 0.01 eV. No transition at that point up to 3.0 eV higher has a mean Kane energy of 1 eV.", "Some polarisation reaches 1 per μm at 2.58 eV, and at 2.83 eV all of them do, a spread of 0.25 eV. The first polarisation lies at 45° from b and the last at 21° from a, 75° apart.", "Up to 9 eV, the mean ε₂, smoothed by 0.1 eV, has a peak of 9.9 at 4.0 eV.", "The mean index rises by 0.2704 from 656 to 486 nm, for an Abbe number of 5.9, which doesn't count, since the crystal absorbs at or near those wavelengths.", "Sunlight (AM1.5G) offers 7.1 mA/cm² above the band gap of 2.43 eV, of which a film 500 nm thick on a mirror, with no reflection at its front, absorbs 4.9. With only the radiative loss of a perfect absorber with that gap, a film's efficiency would be 9.5%."]}, "run_times": {"this_property": ["HSE06 single point with band energies (16 atoms, 96 k-points, bands at 5 k-points): 88 s on 16 vCPUs (Intel Xeon).", "r²SCAN single point with independent-particle optics (16 atoms, 120 k-points, 60-point k-mesh for the optics, 105 bands, k·p interpolation between the k-points): 17 s on 16 vCPUs (AMD EPYC).", "r²SCAN single point with independent-particle optics (16 atoms, 120 k-points, 1 k-point for the optics, 30 empty bands): 5 s on 16 vCPUs (AMD EPYC).", "Together these used 29 vCPU-minutes."]}}